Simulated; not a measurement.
{"formula": "Bi6Cu3S10I", "space_group": "Pnma", "property": "the band gap in the modified Becke–Johnson potential, a semilocal stand-in for a hybrid", "method": {"name": "the mBJ potential, starting from the crystal as relaxed in r²SCAN", "program": "VASP 6.6.1", "run_in": "mBJ", "in_general": "Tran and Blaha's potential (2009) is made for gaps. It is self-consistent on the ground state's structure and magnetic order, without spin–orbit coupling. In our tests against measured gaps, it erred by 0.2 eV without bias for 29 common s–p semiconductors, where r²SCAN was 0.55 too low. mBJ averaged 0.7 too low for wide-gap insulators, 0.4 for empty d shells and 1.3 for copper(I). Open d shells can be far off. VASP gives the potential and its levels, and our own scripts find the band edges.", "caveats": ["The authors of mBJ fitted its two parameters to the measured band gaps of 23 solids, and this crystal may have been among them."]}, "structure": {"cell": {"a": 17.615, "b": 4.001, "c": 27.487}, "sites": [["Bi", "4c", 0.0132, 0.25, 0.1483], ["Bi", "4c", 0.1341, 0.25, 0.7413], ["Bi", "4c", 0.2427, 0.25, 0.3441], ["Bi", "4c", 0.339, 0.25, 0.0744], ["Bi", "4c", 0.4013, 0.25, 0.507], ["Bi", "4c", 0.4547, 0.25, 0.9374], ["Cu", "4c", 0.0528, 0.25, 0.3124], ["Cu", "4c", 0.3178, 0.25, 0.6146], ["Cu", "4c", 0.3394, 0.25, 0.7505], ["S", "4c", 0.0311, 0.25, 0.9473], ["S", "4c", 0.0817, 0.25, 0.5121], ["S", "4c", 0.1341, 0.25, 0.0783], ["S", "4c", 0.1468, 0.25, 0.8365], ["S", "4c", 0.1955, 0.25, 0.6344], ["S", "4c", 0.2401, 0.25, 0.249], ["S", "4c", 0.3788, 0.25, 0.83], ["S", "4c", 0.4, 0.25, 0.6792], ["S", "4c", 0.4716, 0.25, 0.2516], ["S", "4c", 0.4775, 0.25, 0.1154], ["I", "4c", 0.2514, 0.25, 0.9545]], "relaxed_in": "r²SCAN", "starting_structure": "a measured one from the Crystallography Open Database"}, "values": {"band_gap_in_mBJ_in_eV": 0.92, "excess_of_the_least_direct_gap_over_the_band_gap_in_mBJ_in_eV": 0}, "notes_on_the_results": {"notes": ["Band gap in mBJ, by VASP, on the structure that r²SCAN gave: 0.92 eV, direct, at Γ.", "The potential's strength c, which follows from the cell's mean of |∇ρ|/ρ, is 1.25. Becke and Johnson's own potential has c = 1.", "Band gap in r²SCAN itself, by our DFT code in the ground state: 0.77 eV, direct, at Γ."]}, "run_times": {"this_calculation": ["VASP, mBJ ground state and band-edge search (80 atoms, 12 k-points): 6.6 h on 60 vCPUs (AMD EPYC)."]}}